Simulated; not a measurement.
{"formula": "SnGeTe3", "space_group": "P-31m", "property": "orbital make-up of the electronic states", "method": {"name": "r²SCAN+rVV10, with Löwdin's projections of the states", "program": "our DFT code", "known_error": "In our tests on 61 crystals, our DFT code and VASP agreed within 0.05 eV on a centre and 1 point on a share nine times in ten, but another choice of orbitals often changes a share by 10 to 60% of itself, and typically moves a centre by 0.1 eV, or by 0.3 for an early metal's d and 0.7 for a metal's p."}, "notes": ["Our DFT code projects the states on free atoms' orbitals, made orthogonal by Löwdin's method, and our own script averages over energy, so counts and shares are approximate.", "A shell's centre is the mean energy of the middle 80% of its filled states, over all its element's atoms, and its marks are the means around their 10% and 90% points. Its count includes its share of the bonds, so a formally empty shell has one too.", "Energies are from the Fermi level, and states are counted down to −17 eV. A shell may have gaps between its marks, so its centre is a mean and needn't be a level. Weight in a distant band can pull a mark far out, and the centre too.", "Densities of states are of both spins, and are converged to about 5%, except beside narrow peaks and in dips. Those at the Fermi level are averaged over about 0.1 eV, so beside a steep edge they take in its tail.", "The rest of the states lies in shells that aren't named, such as most elements' outer s, or in no orbital, as between the atoms.", "These states are calculated without spin–orbit coupling, which would split Sn 5p and Te 5p."], "caution": "The crystal's structure or ground state is in some doubt; see the notes after the results.", "structure": {"cell": {"a": 7.153, "c": 7.173}, "sites": [["Sn", "2c", "1/3", "2/3", 0], ["Ge", "2e", 0, 0, 0.1691], ["Te", "6k", 0.3438, 0, 0.2791]], "relaxed_in": "r²SCAN+rVV10", "starting_structure": "a calculated one from the Alexandria database"}, "values": {"filled_shells": {"Sn 5s": {"electrons_per_atom": 1.7, "centre_eV": -6.51, "lower_mark_eV": -10.1, "upper_mark_eV": -0.9}, "Sn 5p": {"electrons_per_atom": 2.1, "centre_eV": null, "lower_mark_eV": null, "upper_mark_eV": -1.7}, "Ge 4s": {"electrons_per_atom": 1.4, "centre_eV": -9.73, "lower_mark_eV": -13.1, "upper_mark_eV": -6.0}, "Ge 4p": {"electrons_per_atom": 2.6, "centre_eV": null, "lower_mark_eV": null, "upper_mark_eV": -2.1}, "Te 5s": {"electrons_per_atom": 1.8, "centre_eV": -11.14, "lower_mark_eV": -12.6, "upper_mark_eV": -6.2}, "Te 5p": {"electrons_per_atom": 4.2, "centre_eV": -2.68, "lower_mark_eV": -5.8, "upper_mark_eV": -0.9}}, "states_at_the_fermi_level_per_eV_per_atom": 0.43, "mean_states_per_eV_per_atom_in_ranges_from_the_fermi_level": {"−1.5 to 0 eV": 0.51, "−0.3 to 0 eV": 0.42, "0 to 0.3 eV": 0.26, "0 to 1.5 eV": 0.24}, "shares_at_the_fermi_level_percent": {"Te 5p": 70, "Sn 5s": 21, "Sn 5p": 3, "Ge 4p": 2, "Te 5s": 1, "the rest": 2}, "states_at_the_fermi_level_per_eV_per_atom_of_its_element": {"Sn 5s": 0.46, "Sn 5p": 0.067, "Ge 4s": 0.008, "Ge 4p": 0.039, "Te 5s": 0.007, "Te 5p": 0.5}}, "ground_state": {"method": "r²SCAN+rVV10", "program": "our DFT code", "energy_above_hull_meV_per_atom": 0, "magnetic_order": "none"}, "notes_on_the_results": {"notes": ["Part of Sn 5p lies far down, among the s bands, which pull its lower mark down to −11.2 eV, and can pull its centre too, which comes out at −4.02 eV, so neither is given as a value.", "Part of Ge 4p lies far down, among the s bands, which pull its lower mark down to −11.6 eV, and can pull its centre too, which comes out at −4.86 eV, so neither is given as a value.", "Within 1.5 eV of the Fermi level the density of states, per eV and atom and averaged over about 0.1 eV, is highest (0.78) at −1.45 eV. Within 1.5 eV of the Fermi level it is lowest (0.065) at +0.95 eV.", "The remaining notes are on the crystal's structure and ground state.", "Learned potentials relaxed some other structures of this formula and put them higher, and DFT didn't calculate them, so one may still be lower."]}, "run_times": {"this_property": ["Our DFT code, r²SCAN+rVV10 single point with density of states (10 atoms, 180 k-points, 1,089-point k-mesh for the density of states): 23 s on 16 vCPUs (AMD EPYC)."]}}